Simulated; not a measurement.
{"formula": "MgAgAu2Zn2", "space_group": "P-3m1", "property": "Bader charges", "method": {"name": "r²SCAN, with Bader's analysis of the density", "program": "our DFT code", "known_error": "In our tests on over 100 crystals, our DFT code's and VASP's mean charges of an element differed by 0.01 e in the median, and by about 0.3 e at most, in perchlorates, where our DFT code's match a calculation with all the electrons."}, "notes": ["A Bader charge is not an oxidation state: in a salt it's usually smaller, and in an alloy it also counts how the atoms share the space.", "Our own script averages the atoms' charges, and gives any maximum of the density on a bond between two like atoms of a non-metal or metalloid to those atoms.", "Electrons between the atoms, as in an electride, count as an atom's unless the density has a maximum there.", "The values leave out spin–orbit coupling."], "values": {"mean_charges_e": {"Mg": 1.63, "Ag": -0.2, "Au": -1.1, "Zn": 0.39}, "mean_basin_volumes_Å3": {"Mg": 5.7, "Ag": 18.2, "Au": 24.2, "Zn": 13.1}}, "structure": {"cell": {"a": 4.493, "c": 5.632}, "sites": [["Mg", "1a", 0, 0, 0], ["Ag", "1b", 0, 0, 0.5], ["Au", "2d", "1/3", "2/3", 0.2329], ["Zn", "2d", "1/3", "2/3", 0.7233]], "relaxed_in": "r²SCAN", "starting_structure": "a calculated one from the Alexandria database"}, "ground_state": {"method": "r²SCAN", "program": "our DFT code", "energy_above_hull_meV_per_atom": 0, "magnetic_order": "none"}, "run_times": {"this_property": ["Our DFT code, r²SCAN single point with Bader charges (6 atoms, 972 k-points): 18 s on 4 vCPUs (AMD EPYC)."]}}